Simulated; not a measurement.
{"material": "amorphous SiO₂/largely crystalline HfO₂ with an oxide layer of 50% Nd and 50% U, at 3.6×10¹⁴ cations/cm²", "family": "thinner and thicker dipole layers between amorphous silica and largely crystalline hafnia", "design": {"dopant": "U", "codopant": "Nd", "share": 50, "cations": 4}, "added_cations_1e14_per_cm2": {"Nd": 1.81, "U": 1.81}, "method": "Learned potentials made this structure. NEP89 quenched the two films, and PET-MAD relaxed them, and then, with every mass set to 25 u, melted the middle of the stack at 5000 K, held it at 3200 K for 4.5 ps, cooled it to 1400 K in 9 ps and then to 100 K, and relaxed it. r²SCAN in our DFT code at 500 eV (PAW, Γ point, dipole correction) then relaxed it for up to 12 steps, towards 0.12 eV/Å. Atoms tagged 0 stayed where the potentials put them, and those tagged 2 moved as one body. The undoped stacks' and crystalline oxides' values were calculated beforehand in our DFT code, with the same PAW files. A threshold shift is the vacuum step of a blank, which is the same stack with a layer of HfO₂, less this stack's. The learned potential is poor for open 4f shells, so it melted La in place of Nd, and only the DFT relaxation tells the two apart. There Nd is trivalent, with its 4f electrons held in the core, so their levels are left out of the gap. The blank's layer has as many cations as this one. What HSE06 adds to the blank is taken from a blank with eight. No cell was tested for whether bonds still join the silica to the hafnia.", "check_against_measurements": "At this dose the method failed its check. With La, Al and Y, mean shifts from the blank were 0.165 V off, where predicting no shift gives 0.166, though the three came out in the measured order. From the stack with no layer, which wasn't the check's zero, they were 0.05 V off. The measured values were interpolated or scaled from other doses, and the other elements and quantities are unchecked at this one. No measured shift was compared for Nd. No measured shift was compared for U.", "limits": "There is no silicon channel, gate metal or fixed charge, and the layer was put at the interface by hand. The potentials have no explicit long-range electrostatics. PET-MAD's energies favour large dipoles more than r²SCAN's do, so it probably exaggerates differences between layers. The slab's free faces can set its gap. The melt's height is fixed by an assumed volume for each oxide, which the added thickness mostly repeats.", "note": "This is one small glass. Its step scatters from glass to glass by 0.6 to 1.2 V, depending on the layer, so only the mean of many is a prediction. A state's shares are as our DFT code divides it among the atoms, and another division would give other shares.", "caution": "Some of these results are doubtful; see the notes after them.", "zero_of_the_shifts": "The blank only adds HfO₂ to HfO₂, which should shift nothing, yet its vacuum step lies 0.21 ± 0.05 V from that of the stack with no layer, for an unknown cause. So the zero of these shifts is unsure by about that much, and those from the blank were mostly more negative than the measured ones.", "threshold_shift_of_all_cells_V": {"mean": -0.228, "standard_error": 0.063, "cells": 125, "mean_from_the_stack_with_no_layer": -0.016}, "r2SCAN": {"vacuum_step_hafnia_less_silica_eV": -2.281, "slab_gap_eV": 0.999, "highest_filled_state_shares": {"Si": 0.05, "O": 0.95, "Hf": 0.0, "U": 0.0, "Nd": 0.0}, "lowest_empty_state_shares": {"Si": 0.0, "O": 0.11, "Hf": 0.0, "U": 0.88, "Nd": 0.0}, "threshold_shift_V": 0.925, "largest_force_left_eV_per_angstrom": 0.083, "dopants": {"Nd": {"effective_coordination_number": 5.47, "oxygen_bond_angstrom": 2.434, "share_of_its_oxygens_on_Si": 0.64, "share_of_its_oxygens_on_Hf": 0.36}, "U": {"effective_coordination_number": 4.04, "oxygen_bond_angstrom": 1.999, "share_of_its_oxygens_on_Si": 0.3, "share_of_its_oxygens_on_Hf": 0.5}}, "Si_O_Si_bridges": 43, "oxygens_on_one_Si": 11, "O_O_bonds": 0}, "structure_from_the_learned_potentials": {"cell_angstrom": [10.5, 10.5, 28.0], "elements": "Si Si O O O O Si Si O Si Si Si O O Si O O O O O Si Si Si O Si Si O O Si Si O Si O O O O O Si Si O O O O O O O O O O O Si O Si O O O Si O O O Si O O O O O O O O Si Si O O O O O O O O Hf Hf O Hf Hf O O Hf O O Hf Hf O O O Hf O O O O O O O Hf O O Hf Hf Hf Hf O O Hf Hf O O O Hf Hf O O O O O O Hf O O Hf Hf O O O O Hf O O Hf O O O Hf O Hf O O O O O U O O O Nd U O O Nd", "tags": "0101000101110111110101010110000011101111000110111011010110100001100110101222221122222221122112121212111111122221122122211121221212122111112211111111111111111", "positions_angstrom": [[0.085, 1.847, 6.218], [1.042, 8.123, 9.236], [5.733, 1.923, 8.881], [0.982, 0.889, 10.832], [9.48, 2.924, 5.587], [9.494, 8.159, 6.158], [8.336, 3.964, 6.214], [1.349, 10.048, 11.689], [6.788, 7.422, 5.929], [3.014, 4.039, 11.06], [6.833, 1.859, 10.107], [3.306, 0.062, 13.934], [6.843, 3.628, 5.64], [5.778, 5.82, 10.912], [5.171, 7.311, 11.059], [2.519, 5.542, 10.69], [6.225, 8.325, 11.719], [0.178, 10.062, 12.883], [8.656, 5.58, 6.11], [9.113, 7.485, 13.18], [0.212, 9.227, 6.51], [0.438, 2.385, 11.186], [4.4, 2.756, 8.486], [10.115, 2.352, 12.605], [8.275, 7.118, 6.59], [8.765, 7.289, 9.708], [1.349, 8.841, 10.648], [4.267, 8.167, 5.147], [3.259, 9.254, 5.897], [3.869, 7.798, 8.266], [1.657, 8.867, 5.786], [5.261, 3.991, 5.901], [0.059, 4.279, 17.258], [8.326, 5.971, 10.51], [3.776, 5.581, 15.333], [4.216, 2.88, 5.276], [3.943, 7.269, 12.124], [6.268, 1.13, 13.074], [7.182, 4.952, 11.086], [3.7, 3.289, 9.84], [1.594, 2.156, 5.669], [10.28, 0.24, 6.022], [2.362, 7.375, 8.694], [4.742, 7.908, 9.615], [2.731, 9.949, 12.515], [8.092, 7.309, 8.211], [8.356, 1.649, 9.406], [3.743, 4.587, 12.489], [7.519, 4.746, 12.67], [3.715, 9.208, 7.468], [2.816, 4.264, 15.405], [8.466, 8.668, 10.553], [5.203, 6.975, 5.826], [7.11, 3.619, 10.222], [8.313, 3.641, 7.795], [7.335, 10.321, 12.77], [7.23, 9.52, 11.256], [0.012, 2.103, 7.82], [10.357, 7.077, 9.503], [4.516, 6.73, 7.266], [3.172, 1.799, 5.946], [5.078, 5.465, 5.201], [3.427, 1.845, 7.557], [1.766, 3.203, 11.62], [10.213, 3.252, 10.012], [3.462, 0.288, 5.39], [4.916, 3.97, 7.513], [4.725, 0.698, 13.461], [6.206, 1.986, 11.702], [9.313, 2.744, 8.688], [2.854, 6.092, 12.225], [0.502, 9.185, 8.128], [0.271, 0.733, 17.043], [4.314, 4.286, 21.04], [1.838, 2.531, 22.798], [4.647, 6.036, 22.852], [9.896, 2.529, 22.852], [1.838, 6.033, 22.798], [5.701, 2.321, 18.548], [9.435, 5.961, 17.442], [3.204, 9.533, 21.325], [7.087, 9.534, 22.796], [5.792, 7.782, 22.426], [0.54, 4.278, 22.427], [4.314, 0.784, 21.041], [1.786, 7.784, 20.839], [0.539, 7.779, 22.426], [2.72, 7.691, 17.206], [7.956, 7.934, 17.01], [0.542, 0.779, 22.428], [8.455, 9.532, 21.325], [0.366, 6.015, 19.032], [5.644, 6.079, 18.921], [9.566, 0.78, 21.04], [4.067, 2.638, 17.409], [7.037, 7.779, 20.839], [2.944, 2.634, 19.156], [1.838, 9.531, 22.798], [2.916, 9.474, 19.114], [7.088, 6.034, 22.799], [8.16, 9.464, 19.166], [3.667, 9.627, 15.21], [6.756, 4.3, 18.669], [5.316, 4.345, 17.175], [5.652, 9.762, 18.38], [1.437, 7.775, 18.758], [1.433, 4.289, 18.789], [3.203, 6.035, 21.325], [5.789, 0.782, 22.427], [4.646, 9.532, 22.852], [7.084, 2.531, 22.797], [3.935, 9.315, 17.165], [9.482, 9.58, 17.45], [9.897, 6.03, 22.85], [1.787, 4.282, 20.842], [1.532, 6.336, 13.038], [8.453, 2.529, 21.326], [8.454, 6.03, 21.324], [4.644, 2.536, 22.853], [3.2, 0.803, 17.32], [0.413, 2.453, 18.941], [3.848, 2.974, 15.361], [9.564, 4.278, 21.041], [9.296, 6.085, 15.397], [3.204, 2.534, 21.325], [7.036, 0.781, 20.84], [8.186, 2.564, 19.208], [5.789, 4.283, 22.428], [9.448, 2.54, 17.48], [7.034, 4.284, 20.842], [8.133, 6.092, 19.071], [1.787, 0.784, 20.84], [9.565, 7.781, 21.038], [6.699, 7.824, 18.619], [9.35, 9.583, 15.303], [2.925, 5.962, 19.142], [6.936, 0.751, 18.786], [1.942, 0.939, 14.384], [4.315, 7.784, 21.038], [9.896, 9.53, 22.852], [1.615, 0.748, 18.688], [0.397, 9.6, 18.971], [4.142, 6.072, 17.415], [6.623, 6.691, 14.76], [8.072, 4.206, 17.198], [6.755, 2.101, 14.262], [9.626, 2.385, 15.331], [1.418, 4.117, 14.714], [8.135, 7.8, 14.716], [2.679, 4.26, 17.138], [6.702, 0.107, 10.248], [8.19, 0.806, 17.268], [5.863, 4.222, 14.226], [10.327, 0.931, 14.313], [10.47, 7.775, 17.298], [5.262, 7.723, 17.087], [10.229, 5.024, 13.484]]}, "structure_after_r2SCAN": {"cell_angstrom": [10.5, 10.5, 28.0], "elements": "Si Si O O O O Si Si O Si Si Si O O Si O O O O O Si Si Si O Si Si O O Si Si O Si O O O O O Si Si O O O O O O O O O O O Si O Si O O O Si O O O Si O O O O O O O O Si Si O O O O O O O O Hf Hf O Hf Hf O O Hf O O Hf Hf O O O Hf O O O O O O O Hf O O Hf Hf Hf Hf O O Hf Hf O O O Hf Hf O O O O O O Hf O O Hf Hf O O O O Hf O O Hf O O O Hf O Hf O O O O O U O O O Nd U O O Nd", "tags": "0101000101110111110101010110000011101111000110111011010110100001100110101222221122222221122112121212111111122221122122211121221212122111112211111111111111111", "positions_angstrom": [[0.085, 1.847, 6.218], [1.01, 8.069, 9.176], [5.733, 1.923, 8.881], [0.897, 0.865, 10.573], [9.48, 2.924, 5.587], [9.494, 8.159, 6.158], [8.336, 3.964, 6.214], [1.29, 10.066, 11.463], [6.788, 7.422, 5.929], [2.942, 4.033, 10.996], [6.838, 1.882, 10.083], [3.256, 0.047, 13.619], [6.843, 3.628, 5.64], [5.76, 5.823, 10.936], [5.15, 7.315, 11.052], [2.42, 5.521, 10.616], [6.24, 8.303, 11.749], [0.161, 10.04, 12.684], [8.656, 5.58, 6.11], [9.045, 7.503, 12.858], [0.212, 9.227, 6.51], [0.418, 2.343, 11.042], [4.4, 2.756, 8.486], [10.044, 2.233, 12.42], [8.275, 7.118, 6.59], [8.76, 7.285, 9.684], [1.262, 8.754, 10.598], [4.267, 8.167, 5.147], [3.259, 9.254, 5.897], [3.869, 7.798, 8.266], [1.657, 8.867, 5.786], [5.261, 3.991, 5.901], [-0.212, 4.211, 16.782], [8.333, 5.978, 10.528], [3.492, 5.524, 14.908], [4.216, 2.88, 5.276], [3.878, 7.27, 12.059], [6.24, 1.141, 13.022], [7.161, 4.953, 11.036], [3.714, 3.297, 9.834], [1.594, 2.156, 5.669], [10.28, 0.24, 6.022], [2.362, 7.375, 8.694], [4.764, 7.922, 9.608], [2.728, 10.05, 12.169], [8.092, 7.309, 8.211], [8.381, 1.652, 9.448], [3.651, 4.6, 12.415], [7.521, 4.717, 12.611], [3.715, 9.208, 7.468], [2.556, 4.183, 14.915], [8.433, 8.679, 10.49], [5.203, 6.975, 5.826], [7.083, 3.65, 10.149], [8.313, 3.641, 7.795], [7.311, 10.325, 12.734], [7.211, 9.529, 11.209], [0.012, 2.103, 7.82], [10.336, 7.012, 9.442], [4.516, 6.73, 7.266], [3.172, 1.799, 5.946], [5.078, 5.465, 5.201], [3.427, 1.845, 7.557], [1.748, 3.113, 11.531], [10.202, 3.334, 9.971], [3.462, 0.288, 5.39], [4.916, 3.97, 7.513], [4.695, 0.659, 13.25], [6.282, 2.043, 11.686], [9.313, 2.744, 8.688], [2.756, 6.119, 12.135], [0.502, 9.185, 8.128], [0.093, 0.637, 16.444], [4.026, 4.203, 20.543], [1.549, 2.448, 22.301], [4.358, 5.953, 22.355], [9.608, 2.446, 22.356], [1.55, 5.95, 22.302], [5.442, 2.245, 18.044], [9.173, 5.891, 16.976], [2.915, 9.45, 20.828], [6.798, 9.452, 22.3], [5.503, 7.699, 21.93], [0.252, 4.195, 21.93], [4.026, 0.701, 20.544], [1.498, 7.701, 20.342], [0.251, 7.696, 21.929], [2.464, 7.614, 16.742], [7.698, 7.881, 16.522], [0.254, 0.696, 21.931], [8.166, 9.449, 20.828], [0.093, 5.931, 18.557], [5.365, 5.97, 18.457], [9.278, 0.697, 20.543], [3.814, 2.549, 16.907], [6.748, 7.696, 20.342], [2.674, 2.551, 18.658], [1.549, 9.448, 22.301], [2.649, 9.399, 18.645], [6.8, 5.952, 22.302], [7.887, 9.371, 18.684], [3.55, 9.491, 14.798], [6.476, 4.219, 18.18], [5.085, 4.276, 16.646], [5.403, 9.687, 17.908], [1.164, 7.692, 18.268], [1.163, 4.202, 18.294], [2.915, 5.952, 20.828], [5.501, 0.699, 21.93], [4.357, 9.449, 22.355], [6.796, 2.448, 22.3], [3.706, 9.217, 16.742], [9.208, 9.478, 16.965], [9.609, 5.947, 22.353], [1.498, 4.199, 20.345], [1.409, 6.374, 12.895], [8.165, 2.446, 20.829], [8.166, 5.947, 20.828], [4.355, 2.453, 22.356], [2.973, 0.716, 16.842], [0.138, 2.34, 18.418], [3.621, 2.923, 14.878], [9.276, 4.195, 20.544], [9.002, 6.053, 14.937], [2.916, 2.452, 20.828], [6.748, 0.698, 20.344], [7.9, 2.503, 18.722], [5.5, 4.2, 21.931], [9.142, 2.5, 17.011], [6.746, 4.201, 20.345], [7.853, 6.026, 18.58], [1.498, 0.702, 20.343], [9.277, 7.698, 20.541], [6.442, 7.725, 18.144], [9.11, 9.51, 14.872], [2.639, 5.865, 18.654], [6.674, 0.672, 18.298], [1.885, 0.903, 14.114], [4.027, 7.701, 20.541], [9.608, 9.447, 22.355], [1.38, 0.676, 18.188], [0.141, 9.556, 18.45], [3.862, 5.994, 16.948], [6.34, 6.645, 14.393], [7.802, 4.145, 16.715], [6.546, 2.102, 14.271], [9.31, 2.294, 14.918], [1.133, 3.974, 14.292], [7.846, 7.746, 14.234], [2.421, 4.15, 16.654], [6.659, 0.121, 10.236], [7.984, 0.721, 16.829], [5.678, 4.213, 14.043], [10.292, 0.883, 14.117], [10.212, 7.686, 16.831], [5.009, 7.623, 16.648], [10.038, 5.096, 13.085]]}, "notes_on_the_results": {"known_limit": "Where our DFT code holds a lanthanide's 4f shell in the core, it uses pslibrary's PAW files with an added f projector. That projector was set by agreement with VASP, so a repeat in VASP isn't wholly independent. "}, "run_times": ["melt and quench of 2 cells with the learned potential PET-MAD, 64 runs (157 atoms): 1,991 to 5,179 s each on 4 vCPUs (AMD EPYC, Intel Xeon).", "r²SCAN relaxation in our DFT code, 126 runs (157 atoms): 367 to 2,082 s each on 16 vCPUs (AMD EPYC, Intel Xeon).", "HSE06 single point in our DFT code, 4 runs (157 atoms): 545 to 947 s each on 16 vCPUs (AMD EPYC)."]}